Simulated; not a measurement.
{"formula": "PdTe2", "space_group": "Cmce", "property": "optical response and colour of a metal", "method": {"name": "r²SCAN+rVV10", "program": "dft", "known_error": "In our tests on 21 metals, its reflectance near 633 nm missed the measured one by 4 percentage points in the median, but by 19 to 28 in copper, TiN and AuAl₂, and in an earlier test by 38 in VN."}, "notes": ["The spectrum is that of independent particles, without local fields or spin–orbit coupling. The free electrons' damping isn't calculated, but taken as 0.1 eV. The transitions between bands are smeared by 0.1 eV, and their lifetimes, which would smooth peaks and dips, are left out.", "A reflectance is a flat surface's at normal incidence, and the colour is that of its mirror reflection in daylight. They and ε are means over polarisations. The film is free-standing and has that mean ε, and the sunlight is AM1.5G. The sphere is far smaller than the wavelength, and a value for a range is a mean over photon energy.", "Local fields would change ε most for light polarised perpendicular to its layers.", "The lowest plasmon is taken as the first energy at which ε₁ rises through zero with an ε₂ under 2, or under 5 if that zero is sharp. The strongest peak of energy loss can lie far higher. Over 8 eV ε₁ often grazes zero, so the plasmon can be many eV wide, and another zero could have counted. Its energy hasn't been tested against measurement."], "structure": {"cell": {"a": 4.021, "b": 6.96, "c": 11.028}, "sites": [["Pd", "4a", 0, 0, 0], ["Te", "8f", 0, 0.1714, 0.3744]], "relaxed_in": "r²SCAN+rVV10", "starting_structure": "a calculated one from the Alexandria database"}, "values": {"unscreened_plasma_energy_of_free_electrons_eV": 4.26, "least_unscreened_plasma_energy_over_polarisations_eV": 3.28, "polarisation_of_plasmon_and_onset": "along a", "lowest_plasmon_eV": 17.4, "interband_onset_eV": null, "reflectance_percent": {"450 nm": 63, "550 nm": 68, "633 nm": 66, "650 nm": 65}, "permittivity_at_633_nm": {"ε1": -10, "ε2": 25}, "interband_ε2": {"0.5 eV": 69, "0.75 eV": 49, "1 eV": 38, "1.25 eV": 34, "1.5 eV": 33, "2 eV": 23, "3 eV": 8.1, "5 eV": 3.6}, "plasmonic_quality_−ε1/ε2_at_633_nm": 0.42, "colour_CIELAB": {"L*": 86, "a*": -1, "b*": 3, "C*": 3}, "sunlight_absorbed_by_an_opaque_piece_percent": 34, "daylight_through_a_10_nm_film_percent": 22, "width_of_hyperbolic_range_eV": 0.0, "absorption_of_a_small_sphere_in_water_um2_per_um3": {"400 to 700 nm": 16, "700 to 1350 nm": 4.1}, "mean_interband_ε2_from_800_to_2500_nm": 43}, "measured": ["Measured on Te2Pd (P-3m1): plasma energy 4.5 eV (roughly, in the basal plane, at a low temperature, from the optical conductivity's spectral weight, on a single crystal).", "Measured on PdTe2 (P-3m1): plasma energy 4.5 eV (in the basal plane, 10 K, infrared reflectivity)."], "ground_state": {"method": "r²SCAN+rVV10", "program": "dft", "energy_above_hull_meV_per_atom": 37, "magnetic_order": "none"}, "notes_on_the_results": {"notes": ["The free electrons' plasma energy is 4.26 eV (4.9 along a, 3.3 along b and 4.4 along c). The plasmon is given for light polarised along a, where the crystal conducts best. That polarisation's ε₁ first rises through zero at 4.65 eV, but with an ε₂ of 2.5 that is too damped to count as a plasmon. With such a loss a zero counts only if its width is under a fifth of its energy, and this one's width is 0.96 eV. The lowest zero that is sharp, or has little loss, is the plasmon at 17.40 eV.", "Up to 8 eV, the mean ε₂ of the transitions between bands has local peaks of 70 at 0.5 eV and 6.3 at 6.5 eV. For light polarised along a, the ε₂ of the transitions between bands is already over 1 at 0.3 eV, the lowest energy that is looked at, so no onset is given. A clear window, in which it stays under 1 just above the plasmon, is looked for only where the plasmon lies under 5 eV.", "At 633 nm, by axis, ε is −21 + 21i along a, 0.23 + 23i along b and −10 + 30i along c. Depending on the polarisation, it reflects 76% along a, 55% along b and 67% along c, a contrast of 21 points.", "Between 0.5 and 5 eV, a small sphere of it in water absorbs with its most prominent peak at 3.72 eV, where its cross-section for each volume is 102 μm² per μm³ and ε is −3.1 + 2.6i for the polarisation that absorbs most. The sphere's plasmon needs ε₁ near −3.5 and a small ε₂.", "From 4.56 eV to 6.21 eV, ε₁ is negative for one polarisation and positive for another, and that is the widest of several such stretches. But to count as hyperbolic it has to be larger in size than ε₂ in both, and no such range is 0.05 eV wide. Within that stretch it comes nearest at 5.36 eV, where ε is 2.1 + 4.5i along a, 4.8 + 3.8i along b and −1.9 + 4.2i along c.", "The remaining notes are on the crystal's structure and ground state.", "The crystal lies 37 meV per atom above another structure of this formula, a measured one (COD 2004955) in space group P-3m1."]}, "run_times": {"this_property": ["r²SCAN+rVV10 single point with independent-particle optics (6 atoms, 384 k-points, 192-point k-mesh for the optics, 105 bands, k·p interpolation between the k-points): 79 s on 4 vCPUs (AMD EPYC)."]}}